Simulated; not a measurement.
{"formula": "Sr3Ir2O7", "space_group": "P2/c", "property": "Bader charges", "method": {"name": "r²SCAN, with Bader's analysis of the density", "program": "our DFT code", "known_error": "In our tests on over 100 crystals, our DFT code's and VASP's mean charges of an element differed by 0.01 e in the median, and by about 0.3 e at most, in perchlorates, where our DFT code's match a calculation with all the electrons."}, "notes": ["Sites are numbered by element in the order of the structure's list, and are given only where an element's atoms differ by 0.05 e or more.", "A Bader charge is not an oxidation state: in a salt it's usually smaller, and in an alloy it also counts how the atoms share the space.", "Our own script averages the atoms' charges, and gives any maximum of the density on a bond between two like atoms of a non-metal or metalloid to those atoms.", "The values leave out spin–orbit coupling.", "The remaining notes are on the crystal's structure and ground state.", "With spin–orbit coupling a gap in r²SCAN is usually too narrow, so it needn't be nearer the real one than the gap without.", "The magnetic orders were compared without spin–orbit coupling, which is strong on Ir, and can change which is lowest.", "r²SCAN can choose the wrong magnetic order, or give one to a crystal that really has none."], "caution": "The crystal's structure or ground state is in some doubt; see the notes after the results.", "values": {"mean_charges_e": {"Sr": 1.61, "Ir": 1.73, "O": -1.18}, "charges_of_unlike_sites_e": {"O1": -1.2, "O2": -1.11, "O3": -1.13, "O4": -1.3}, "mean_basin_volumes_Å3": {"Sr": 16.1, "Ir": 11.9, "O": 12.4}}, "structure": {"cell": {"a": 10.825, "b": 5.516, "c": 5.496, "beta": 104.43}, "sites": [["Sr", "2e", 0, 0.2436, 0.25], ["Sr", "4g", 0.3744, 0.251, 0.4415], ["Ir", "4g", 0.1947, 0.2517, 0.8459], ["O", "2e", 0, 0.7717, 0.25], ["O", "4g", 0.1886, 0.4418, 0.5357], ["O", "4g", 0.1975, 0.0587, 0.1551], ["O", "4g", 0.388, 0.2555, 0.9416]], "relaxed_in": "r²SCAN", "starting_structure": "a calculated one from the Materials Project"}, "ground_state": {"method": "r²SCAN", "program": "our DFT code", "energy_above_hull_meV_per_atom": 30, "magnetic_order": "antiferromagnetic"}, "notes_on_the_results": {"notes": ["The remaining notes are on the crystal's structure and ground state.", "The crystal's relaxation began in space group Ccce with 24 atoms in the primitive cell, and didn't keep that symmetry.", "Without a U, the gap in r²SCAN of a compound with moments on an open d shell can be several times too narrow.", "Spin–orbit coupling takes the ground state's largest spin moment from 0.35 to 0.12 μB."]}, "run_times": {"this_property": ["Our DFT code, r²SCAN single point with Bader charges (48 atoms, 160 k-points, spin-polarised): 5.6 min on 16 vCPUs (AMD EPYC)."]}}